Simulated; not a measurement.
{"formula": "NiSi2", "space_group": "Fm-3m", "property": "dilute substitutional solute", "of": {"solute": "Ca"}, "method": {"name": "r²SCAN supercell, relaxed in a fixed cell and corrected for its strain", "program": "dft", "known_error": "In pure non-magnetic metals, plain r²SCAN missed 22 measured heats of solution by 0.13 eV on average and up to 0.5, 32 changes of volume by 0.6 Å³ and up to 3.8, with transition metals' the worst, and 18 bindings with a vacancy by 0.07 eV and up to 0.2, and all three heats at saturation were 0.3 to 0.7 eV too high; no compound was checked."}, "notes": ["One atom of Ca took the place of one of Si or Ni in a supercell of 48 atoms that repeats every 9.3 Å, and the atoms were relaxed in the fixed cell. Each of two unlike sites was calculated.", "No site between the atoms was calculated. Each relaxation kept its starting symmetry, so a lower form with less would have been missed. Zero-point motion and the entropy of vibrations are left out."], "caution": "Some of these results are doubtful; see the notes after them.", "structure": {"cell": {"a": 5.384}, "sites": [["Ni", "4a", 0, 0, 0], ["Si", "8c", 0.25, 0.25, 0.25]], "relaxed_in": "r²SCAN", "starting_structure": "a measured one from the Crystallography Open Database"}, "values": {"replaces": "Si", "heat_of_solution_from_its_element_eV": 1.11, "chemical_potential_of_the_replaced_atom_for_that_heat_from_its_element_eV": -0.1, "heat_of_solution_at_saturation_eV": 2.64, "change_of_volume_Å3_per_solute_atom": 13.4, "strongest_binding_with_a_neighbouring_vacancy_that_is_not_rare_at_that_chemical_potential_eV": 1.16, "that_vacancy_is_of": "Si"}, "ground_state": {"method": "r²SCAN", "program": "dft", "energy_above_hull_meV_per_atom": 0, "magnetic_order": "none"}, "notes_on_the_results": {"notes": ["Its heat of solution on Si is 1.11 eV, counted from fcc Ca (space group Fm-3m). That is for the growth of the host that favours the solute most, with a chemical potential, counted from the element at 0 K, of −0.10 eV for Si, in equilibrium with solid NiSi from the Materials Project. It would be 5.12 eV on Ni, in the growth that favours each. So those differences aren't site preferences. In a growth in which the host is poorest in Si, the Ca prefers the site of Si to that of Ni by 4.22 eV. In a growth in which the host is poorest in Ni, the Ca prefers the site of Si to that of Ni by 3.91 eV. At saturation the heat on Si is 2.64 eV, with chemical potentials, counted from the elements at 0 K, of −1.53 eV for Ca and −0.10 eV for Si, in equilibrium with solid Ca₂Ni₃Si₆ from our own calculations and solid NiSi from the Materials Project. That heat depends on how stable solid Ca₂Ni₃Si₆ really is, for which only a predicted structure was used. The higher that is, the less dissolves.", "Relaxing moves the nearest atoms: 4 Ni by 0.19 Å outwards on average; 6 Si by 0.08 Å outwards on average. By the cell's stress and the host's bulk modulus, each atom of Ca would swell the crystal by 13.4 Å³, or 103% of a mean atom's volume. For the fixed cell's strain, 0.09 eV has been taken off its energy there. For so large a misfit, larger cells changed the heats by up to 0.2 eV in our tests. No moment was put on the solute.", "Its binding energy with a vacancy of Si at 2.69 Å is 1.16 eV, so they attract. There the Ca, which is on Si, moves 1.36 Å towards the empty site, which is 51% of the way. With other neighbours it is 1.12 eV for Ni at 2.33 Å. Each is counted from the solute and the vacancy in cells of their own, with every cell corrected for its strain. A lone vacancy takes 0.14 eV on Si and 1.73 eV on Ni, in the growth for which the heat of solution is given. A kind that takes over 0.3 eV more than the cheapest is rare, and its binding doesn't count."]}, "run_times": {"this_property": ["Choice of a supercell: 4 s on 16 vCPUs (AMD EPYC).", "r²SCAN single point, 3 runs (3 atoms, 5,488 k-points): 6 to 7 s each on 4 vCPUs, summing to 19 s.", "r²SCAN single point, 12 runs: from 14 s (48 atoms, 3×3×3 k-mesh, spin-polarised) to 2.0 min (47 atoms, 7×7×7 k-mesh) on 16 vCPUs (AMD EPYC), summing to 7.7 min.", "r²SCAN relaxation in a fixed cell, 12 runs (3×3×3 k-mesh): from 10 s (48 atoms, 4 steps) to 52 s (47 atoms, 9 steps) on 16 vCPUs (AMD EPYC), summing to 4.5 min.", "Together these used 3.3 vCPU-hours.", "Its runs, timed or not, include those on the perfect crystal, but not any shared ones behind its elements' energies and its competing phases."]}}